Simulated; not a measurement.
{"formula": "SrFe2O4", "space_group": "P2_1/m", "property": "lattice thermal conductivity", "of": {"temperature_K": 300}, "method": {"name": "the phonons' Boltzmann equation with three-phonon, four-phonon and isotope scattering but none by spins, and wave-like tunnelling between branches, on forces from r²SCAN+U", "program": "The DFT code, phono3py 4.13 and FourPhonon 1.3, with our own scripts for the force constants", "known_error": "In our test of r²SCAN near 300 K on 44 crystals that are bonded in three dimensions, it lay typically 13% above single crystals' measured values and 50% above polycrystals', and one in ten was off by a factor of 2. None of those was a metal or a magnet, or held hydrogen."}, "notes": ["The crystal is taken as perfectly ordered, and any mixing of its elements on one kind of site, as in a solid solution, would usually lower the conductivity, and greatly if their masses differ widely.", "The conductivity is a mean over directions, for the perfect lattice as it is at 0 K, whether or not that survives to this temperature.", "The force constants were fitted to the forces in 50 randomly displaced supercells, with Born charges found by perturbation theory with PBEsol+U, on the crystal as relaxed in that, with a U of 3.5 eV on Fe.", "The strongest bonds set the cubic forces' share, which says little of a loosely held atom.", "The carriers' medians are weighted by the heat that each mode carries, and that of the free path needn't be the product of the other two. These medians follow whichever modes still carry the heat, so more scattering can raise them.", "Branches are counted from the lowest at each wavevector.", "The phonons' mesh has 539 wavevectors, and a listed mode's share of the heat is that of all its equivalent wavevectors together. The modes nearest Γ also stand for the longer waves that the mesh misses, so their shares, and those of the lowest frequencies, depend on the mesh.", "Tunnelling between branches is in the conductivity, and is left out of the shares of the heat and of the medians.", "An element's sites are numbered in the order in which the structure lists them.", "The heat capacity and the diffusivity too are the vibrations' alone.", "Wavevectors q are in the reciprocal axes of the conventional cell.", "The remaining notes are on the crystal's structure and ground state.", "In our tests on oxides, the gap in r²SCAN with a U missed measured ones by 0.5 eV on average, and was about as often too wide as too narrow.", "r²SCAN+U can choose the wrong magnetic order, or give one to a crystal that really has none."], "caution": "The crystal's structure or ground state is in some doubt; see the notes after the results.", "values": {"conductivity_W_per_m_K": 7.4, "conductivity_by_axis_W_per_m_K": {"a": 8.4, "b": 8.0, "c": 5.8}, "isotopically_pure_conductivity_W_per_m_K": 7.4, "conductivity_in_100_nm_grains_W_per_m_K": 4.7, "conductivity_by_axis_within_one_100_nm_grain_W_per_m_K": {"a": 5.8, "b": 5.4, "c": 3.2}, "frequency_below_which_heat_is_carried_in_100_nm_grains_cm-1": {"50%": 90, "90%": 239}, "percent_of_heat_by_the_lowest_three_branches_in_100_nm_grains": 61, "lattice_thermal_diffusivity_mm2_per_s": 2.8, "isochoric_heat_capacity_MJ_per_m3_K": 2.66, "heat_carriers": {"median_free_path_nm": 46, "median_speed_km_per_s": 3.3, "median_lifetime_ps": 12, "percent_of_heat_capacity_that_carries_half_the_heat": 0.69}, "frequency_below_which_heat_is_carried_cm-1": {"50%": 65, "90%": 203}, "percent_of_heat_by_frequency_cm-1": {"0 to 50": 33, "50 to 100": 38, "100 to 150": 13, "150 to 200": 5, "200 to 250": 5, "250 to 300": 2, "over 300": 4}, "percent_of_heat_by_branch": {"1": 28, "2": 29, "3": 18, "4": 4, "5": 3, "6": 1, "7 to 42": 17}, "modes_that_carry_the_most_heat": [{"branch": 1, "at": "q = (0, 0, 1/7)", "equivalent_wavevectors": 2, "frequency_cm-1": 19, "speed_km_per_s": 2.9, "lifetime_ps": 260, "percent_of_heat": 4.0}, {"branch": 3, "at": "q = (0, 0, 1/7)", "equivalent_wavevectors": 2, "frequency_cm-1": 44, "speed_km_per_s": 6.7, "lifetime_ps": 43, "percent_of_heat": 3.6}, {"branch": 3, "at": "q = (0, 1/11, 1/7)", "equivalent_wavevectors": 4, "frequency_cm-1": 63, "speed_km_per_s": 6.1, "lifetime_ps": 20, "percent_of_heat": 2.9}, {"branch": 1, "at": "q = (0, 1/11, 0)", "equivalent_wavevectors": 2, "frequency_cm-1": 23, "speed_km_per_s": 3.3, "lifetime_ps": 110, "percent_of_heat": 2.8}, {"branch": 2, "at": "q = (1/7, 0, 0)", "equivalent_wavevectors": 2, "frequency_cm-1": 31, "speed_km_per_s": 3.7, "lifetime_ps": 77, "percent_of_heat": 2.6}, {"branch": 2, "at": "q = (0, 1/11, 0)", "equivalent_wavevectors": 2, "frequency_cm-1": 29, "speed_km_per_s": 3.7, "lifetime_ps": 76, "percent_of_heat": 2.5}, {"branch": 3, "at": "q = (1/7, 0, 0)", "equivalent_wavevectors": 2, "frequency_cm-1": 61, "speed_km_per_s": 6.6, "lifetime_ps": 19, "percent_of_heat": 2.1}, {"branch": 3, "at": "q = (0, 1/11, 0)", "equivalent_wavevectors": 2, "frequency_cm-1": 49, "speed_km_per_s": 6.4, "lifetime_ps": 18, "percent_of_heat": 1.7}], "heat_capacity_weighted_anharmonic_linewidth_percent_of_frequency": 2.4, "cubic_forces_at_classical_thermal_displacements_percent_of_harmonic": 15, "four_phonon_percent_of_heat_carrying_phonons_scattering": 4, "tunnelling_percent_of_conductivity": 5}, "structure": {"cell": {"a": 5.912, "b": 4.011, "c": 7.548, "beta": 101.4}, "sites": [["Sr", "2e", 0.2292, 0.25, 0.4235], ["Fe", "2e", 0.3448, 0.25, 0.8668], ["Fe", "2e", 0.8429, 0.25, 0.8906], ["O", "2e", 0.0403, 0.25, 0.6948], ["O", "2e", 0.1454, 0.25, 0.0741], ["O", "2e", 0.5568, 0.25, 0.6919], ["O", "2e", 0.6402, 0.25, 0.0734]], "relaxed_in": "r²SCAN+U (U = 2.5 eV on Fe)", "starting_structure": "a calculated one from the Open Quantum Materials Database"}, "ground_state": {"method": "r²SCAN+U", "program": "dft", "energy_above_hull_meV_per_atom": 20, "magnetic_order": "antiferromagnetic"}, "notes_on_the_results": {"notes": ["The forces are those of the antiferromagnetic state that was calculated, at 0 K. Its spins then have less symmetry than the crystal, so the fit averages the force constants over their domains, and misses the harmonic forces by 2.3%. Heat that the spins carry is left out, and so is their scattering of phonons. That scattering would lower the lattice's part, above all where the spins are disordered. In our test at 300 K, MnF₂, MnO and MnTe, and NiO and Fe₂O₃ with a U, came out at 0.7 to 1.4 times their measured conductivities, but Cr₂O₃ at 3.4 times.", "The conductivity would be 4% higher without four-phonon scattering, and unchanged in the relaxation-time approximation.", "Our own correction for the longest sound waves, which phono3py's mesh samples poorly, gives 15% of the conductivity.", "The grains' walls are taken to scatter every phonon. The conductivity in grains includes 0.39 W/(m K) of tunnelling, which was calculated again with the walls' scattering added to the modes' widths. The values by axis within one grain include tunnelling.", "Tunnelling isn't calculated again for the mean values without four-phonon scattering and with one isotope of each element, but is held at 0.39 W/(m K).", "By the fitted force constants, the lowest optical mode at Γ is 94 cm⁻¹, moving the atoms mostly along a, with 63% of its kinetic energy on Sr and 31% on Fe (19% on Fe2 and 12% on Fe1); and the lowest mode of the waves that double the cell, at q = (0, 0, 1/2), is 51 cm⁻¹, moving the atoms mostly along b, with 56% of its kinetic energy on Fe (33% on Fe1 and 23% on Fe2), 27% on O and 18% on Sr. A mode can be low because its atoms are heavy, so these shares needn't show which atom is held most loosely.", "A separate calculation of its harmonic spectrum, by frozen waves, found no imaginary mode at its own wavevectors.", "The remaining notes are on the crystal's structure and ground state.", "Another structure of this formula, a measured one (COD 1526519) in space group P2_1/c, lies 18 meV per atom below the crystal."]}, "run_times": {"this_property": ["Drawing of randomly displaced supercells: 3 s on 4 vCPUs (Intel Xeon).", "r²SCAN+U single point, 54 runs (spin-polarised): from 19 s (84 atoms, 2×2×2 k-mesh) to 3.0 min (140 atoms, 9 k-points) on 16 vCPUs, summing to 58 min.", "PBEsol+U single point, 2 runs (28 atoms, spin-polarised): 5 s (36 k-points) and 15 s (140 k-points) on 16 vCPUs (AMD EPYC).", "PBEsol+U relaxation (28 atoms, 36 k-points, spin-polarised, 6 steps): 21 s on 16 vCPUs (Intel Xeon).", "PBEsol+U single point with band energies, 3 runs (28 atoms, 140 k-points, spin-polarised): from 19 s (bands at 30 k-points) to 67 s (bands at 45 k-points) on 16 vCPUs, summing to 2.2 min.", "PBEsol+U DFPT permittivity and Born charges with their ground state (28 atoms, 80 k-points, further k-points of its own for the field's response, spin-polarised): 4.5 min on 16 vCPUs (Intel Xeon).", "phono3py and FourPhonon, phonon Boltzmann transport with three-phonon scattering and randomly sampled four-phonon processes, after a fit of force constants to given forces (14 atoms, 539 three-phonon q-points): 4.2 min on 16 vCPUs (Intel Xeon).", "Together these used 19 vCPU-hours."]}}